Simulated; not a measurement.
{"formula": "C8H9CoNO6", "space_group": "P-1", "property": "electric field gradients and quadrupole couplings", "method": {"name": "r²SCAN+rVV10", "program": "dft", "known_error": "In our tests on 74 crystals, none a known magnet or with a U, 83 quadrupole couplings lay typically 10% from the measured ones, but small ones can be far off, and in four salts with nearly degenerate d orbitals Fe's Mössbauer splittings were mostly 1.6 to 3 times too large."}, "notes": ["The gradients are for atoms at rest. Vzz is the tensor's principal value of largest size. A coupling is the size of eQVzz/h, for the isotope's tabulated quadrupole moment Q (Stone, IAEA, INDC(NDS)-0833, 2021). A site's number counts its element's sites in the structure's order.", "The gradients are those of the magnetic state, whose order, uneven filling of the orbitals or slight distortion can give a site a gradient or an asymmetry that the structure's symmetry forbids. Where it makes a site's atoms differ, the largest is given. An NQR line leaves out the hyperfine field of that order, which would split it.", "Our tests had no ²H, and no ¹⁴N in a molecule. Where water or a CH₃, NH₃ or NH₄ group turns, a measured coupling is an average, and can be far smaller.", "The remaining notes are on the crystal's structure and ground state.", "Without a U, the gap in r²SCAN+rVV10 of a compound with moments on an open d shell can be several times too narrow.", "r²SCAN+rVV10 can choose the wrong magnetic order, or give one to a crystal that really has none."], "caution": "Some of these results are doubtful; see the notes after them.", "structure": {"cell": {"a": 6.436, "b": 7.943, "c": 10.179, "alpha": 113.31, "beta": 101.12, "gamma": 98.96}, "sites": [["N", "2i", 0.1351, 0.4538, 0.2024], ["H", "2i", 0.0149, 0.4071, 0.1046], ["H", "2i", 0.0686, 0.419, 0.2744], ["H", "2i", 0.1002, 0.2792, 0.5818], ["H", "2i", 0.1461, 0.1066, 0.3855], ["H", "2i", 0.1941, 0.8409, 0.8834], ["H", "2i", 0.2403, 0.2414, 0.7078], ["H", "2i", 0.266, 0.3482, 0.9546], ["H", "2i", 0.4027, 0.1249, 0.4352], ["H", "2i", 0.3978, 0.3824, 0.3942], ["Co", "2i", 0.2023, 0.7587, 0.3046], ["C", "2i", 0.2383, 0.7468, 0.6047], ["C", "2i", 0.3094, 0.3691, 0.1761], ["C", "2i", 0.331, 0.7797, 0.8657], ["C", "2i", 0.3788, 0.7721, 0.1108], ["C", "2i", 0.3622, 0.3231, 0.0417], ["C", "2i", 0.3832, 0.733, 0.7316], ["C", "2i", 0.4369, 0.3412, 0.2888], ["C", "2i", 0.4559, 0.7485, 0.9778], ["O", "2i", 0.0413, 0.7428, 0.6009], ["O", "2i", 0.1213, 0.2979, 0.6849], ["O", "2i", 0.1733, 0.7483, 0.0953], ["O", "2i", 0.2553, 0.0464, 0.415], ["O", "2i", 0.3253, 0.7538, 0.5038], ["O", "2i", 0.5051, 0.8034, 0.2341]], "relaxed_in": "r²SCAN+rVV10", "starting_structure": "a measured one from the Crystallography Open Database"}, "values": {"sites": {"N": {"Vzz_1e21_V_per_m2": -6.17, "asymmetry": 0.47, "isotope": "14N", "quadrupole_coupling_size_MHz": 3.05, "highest_NQR_line_MHz": 2.65}, "H1": {"Vzz_1e21_V_per_m2": 3.04, "asymmetry": 0.13, "isotope": "2H", "quadrupole_coupling_size_MHz": 0.21, "highest_NQR_line_MHz": 0.165}, "H2": {"Vzz_1e21_V_per_m2": 3.3, "asymmetry": 0.11, "isotope": "2H", "quadrupole_coupling_size_MHz": 0.228, "highest_NQR_line_MHz": 0.177}, "H3": {"Vzz_1e21_V_per_m2": 3.52, "asymmetry": 0.12, "isotope": "2H", "quadrupole_coupling_size_MHz": 0.243, "highest_NQR_line_MHz": 0.19}, "H4": {"Vzz_1e21_V_per_m2": 3.68, "asymmetry": 0.12, "isotope": "2H", "quadrupole_coupling_size_MHz": 0.254, "highest_NQR_line_MHz": 0.198}, "H5": {"Vzz_1e21_V_per_m2": 2.88, "asymmetry": 0.04, "isotope": "2H", "quadrupole_coupling_size_MHz": 0.199, "highest_NQR_line_MHz": 0.151}, "H6": {"Vzz_1e21_V_per_m2": 3.37, "asymmetry": 0.13, "isotope": "2H", "quadrupole_coupling_size_MHz": 0.233, "highest_NQR_line_MHz": 0.183}, "H7": {"Vzz_1e21_V_per_m2": 2.84, "asymmetry": 0.07, "isotope": "2H", "quadrupole_coupling_size_MHz": 0.197, "highest_NQR_line_MHz": 0.151}, "H8": {"Vzz_1e21_V_per_m2": 3.19, "asymmetry": 0.14, "isotope": "2H", "quadrupole_coupling_size_MHz": 0.221, "highest_NQR_line_MHz": 0.173}, "H9": {"Vzz_1e21_V_per_m2": 2.87, "asymmetry": 0.06, "isotope": "2H", "quadrupole_coupling_size_MHz": 0.198, "highest_NQR_line_MHz": 0.151}, "Co": {"Vzz_1e21_V_per_m2": 10.2, "asymmetry": 0.82, "Vzz_axis": "at 40° to its shortest bond (to O)", "isotope": "59Co", "quadrupole_coupling_size_MHz": 104, "highest_NQR_line_MHz": 20.7}, "C1": {"Vzz_1e21_V_per_m2": 3.74, "asymmetry": 0.45}, "C2": {"Vzz_1e21_V_per_m2": -2.8, "asymmetry": 0.61}, "C3": {"Vzz_1e21_V_per_m2": 2.83, "asymmetry": 0.05}, "C4": {"Vzz_1e21_V_per_m2": 3.64, "asymmetry": 0.42}, "C5": {"Vzz_1e21_V_per_m2": 2.56, "asymmetry": 0.07}, "C6": {"Vzz_1e21_V_per_m2": 2.43, "asymmetry": 0.45}, "C7": {"Vzz_1e21_V_per_m2": 2.54, "asymmetry": 0.11}, "C8": {"Vzz_1e21_V_per_m2": 2.3, "asymmetry": 0.51}, "O1": {"Vzz_1e21_V_per_m2": -13.0, "asymmetry": 0.54, "isotope": "17O", "quadrupole_coupling_size_MHz": 8.04, "highest_NQR_line_MHz": 2.3}, "O2": {"Vzz_1e21_V_per_m2": -13.4, "asymmetry": 0.74, "isotope": "17O", "quadrupole_coupling_size_MHz": 8.28, "highest_NQR_line_MHz": 2.29}, "O3": {"Vzz_1e21_V_per_m2": -9.68, "asymmetry": 0.9, "isotope": "17O", "quadrupole_coupling_size_MHz": 5.99, "highest_NQR_line_MHz": 1.61}, "O4": {"Vzz_1e21_V_per_m2": -13.8, "asymmetry": 0.72, "isotope": "17O", "quadrupole_coupling_size_MHz": 8.57, "highest_NQR_line_MHz": 2.37}, "O5": {"Vzz_1e21_V_per_m2": 10.8, "asymmetry": 0.99, "isotope": "17O", "quadrupole_coupling_size_MHz": 6.69, "highest_NQR_line_MHz": 1.77}, "O6": {"Vzz_1e21_V_per_m2": -10.2, "asymmetry": 0.8, "isotope": "17O", "quadrupole_coupling_size_MHz": 6.33, "highest_NQR_line_MHz": 1.73}}}, "ground_state": {"method": "r²SCAN+rVV10", "program": "dft", "energy_above_hull_meV_per_atom": 127, "magnetic_order": "antiferromagnetic"}, "notes_on_the_results": {"notes": ["By Löwdin's projections, Co's d orbitals hold 7.27 electrons, and dxy + dx²−y² − (dxz + dyz)/2 − dz² is +0.33, with z along the axis of Vzz. These counts move charge from anions to cations, so they compare only between sites with like neighbours, and to about 0.03 electron. A positive imbalance makes Vzz more positive, but uneven p orbitals, which aren't counted, often outweigh it.", "Where the asymmetry is near 1, Vzz's sign and axis say little."]}, "run_times": {"this_property": ["r²SCAN+rVV10 single point with electric field gradients (50 atoms, 96 k-points, spin-polarised): 25 min on 16 vCPUs (AMD EPYC).", "r²SCAN+rVV10 single point (50 atoms, 96 k-points, spin-polarised): 24 min on 16 vCPUs (AMD EPYC).", "Together these used 13 vCPU-hours."]}}